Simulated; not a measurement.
{"formula": "Sc2V3Ge4", "space_group": "Pnma", "property": "relaxed structure and formation energy", "method": {"name": "r²SCAN", "program": "dft", "known_error": "On magnetic metals in our tests, it missed measured formation enthalpies by 0.08 eV per atom and volumes by 2% on average. Its competing phases and elements may have used one too. Put on one zero, their energies agreed within 0.13 meV per atom in nine of ten, but about one magnetic run in fifty ended in another state."}, "notes": ["A learned potential took the relaxation's first steps, and DFT finished it. No distortion of lower symmetry was looked for, except any that an order of spins or orbitals brings, so the crystal may be unstable against one.", "The hull is built from a list of measured and predicted phases of these elements, in the same method. Most of those were relaxed by a learned potential and then loosely by DFT, which in a few left the potential's cell as it was.", "In our tests the cohesive energies of 22 transition metals missed by 0.4 eV per atom on average, and a compound carries its elements' errors in proportion.", "The states at the Fermi level are averaged over about 0.1 eV.", "A label such as V1 counts that element's sites, in the structure's order.", "Our list of phases has no other structure of this formula, so none was compared.", "r²SCAN can give a metal moments that are too large, or that the real one lacks, and can choose the wrong order."], "caution": "Some of these results are doubtful; see the notes after them.", "values": {"formation_energy_eV_per_atom": -0.686, "energy_above_hull_meV_per_atom": 0, "cohesive_energy_eV_per_atom": 4.86, "band_gap_eV": 0.0, "states_at_fermi_level_per_eV_per_atom": 0.37, "unenhanced_sommerfeld_coefficient_mJ_per_K2_per_mol_of_atoms": 0.87, "density_g_per_cm3": 6.13, "volume_Å3_per_atom": 16.05, "magnetic_order": "antiferromagnetic", "kind_of_order_is_decided_in_this_method": true, "net_moment_μB_per_formula_unit": 0.0, "dimensions_of_bonding": 3, "is_polar": false, "nearest_neighbours_Å": {"V–Ge": 2.5, "Ge–Ge": 2.55, "Sc–Ge": 2.69}, "neighbours": {"Sc": "7 Ge at 2.69 to 2.87 Å, 4 V at 3.18 to 3.28 Å and 3 Sc (1 at 3.39 and 2 at 3.47 Å)", "V1": "6 Ge at 2.58 to 2.69 Å, 4 V (2 at 2.86 and 2 at 2.94 Å) and 4 Sc (2 at 3.22 and 2 at 3.28 Å)", "V2": "6 Ge at 2.50 to 2.65 Å, 3 V (1 at 2.86, 1 at 2.94 and 1 at 3.17 Å) and 2 Sc at 3.18 and 3.24 Å", "Ge1": "6 V (2 at 2.50, 3 at 2.58 and 1 at 2.63 Å), 1 Ge at 2.55 Å and 2 Sc at 2.85 Å", "Ge2": "1 Ge at 2.55 Å, 4 V (1 at 2.59, 2 at 2.65 and 1 at 2.69 Å) and 4 Sc (2 at 2.69 and 2 at 2.84 Å)", "Ge3": "4 V at 2.50 to 2.67 Å, 1 Ge at 2.65 Å and 4 Sc (1 at 2.72, 1 at 2.82 and 2 at 2.87 Å)"}, "lowest_mixture_of_other_formulas": [{"formula": "ScGe", "space_group": "Cmcm", "share_of_atoms": 0.413, "formation_energy_eV_per_atom": -0.895, "structure_is_from": "the Materials Project"}, {"formula": "V5Ge3", "space_group": "I4/mcm", "share_of_atoms": 0.381, "formation_energy_eV_per_atom": -0.422, "structure_is_from": "the Materials Project"}, {"formula": "ScV6Ge6", "space_group": "P6/mmm", "share_of_atoms": 0.206, "formation_energy_eV_per_atom": -0.468, "structure_is_by_analogy": true}], "energy_above_that_mixture_meV_per_atom": -59}, "structure": {"cell": {"a": 6.629, "b": 12.81, "c": 6.802}, "sites": [["Sc", "8d", 0.0073, 0.094, 0.1754], ["V", "4c", 0.1648, 0.25, 0.5128], ["V", "8d", 0.1585, 0.6264, 0.3331], ["Ge", "4c", 0.0378, 0.25, 0.8783], ["Ge", "4c", 0.3091, 0.25, 0.1435], ["Ge", "8d", 0.1776, 0.0421, 0.5419]], "relaxed_in": "r²SCAN", "before_relaxation": {"source": "a calculated one from the Materials Project", "space_group": "Pnma", "cell": {"a": 6.621, "b": 12.793, "c": 6.79}, "sites": [["Sc", "8d", 0.0078, 0.094, 0.1752], ["V", "4c", 0.1646, 0.25, 0.5146], ["V", "8d", 0.1589, 0.6267, 0.3332], ["Ge", "4c", 0.0374, 0.25, 0.8781], ["Ge", "4c", 0.3089, 0.25, 0.1435], ["Ge", "8d", 0.1771, 0.0427, 0.5416]]}}, "notes_on_the_results": {"notes": ["The formation energy is relative to hcp Sc (ferromagnetic in r²SCAN, unlike the real metal; the moments lower it by about 40 meV per atom), bcc V and diamond Ge.", "The relaxed crystal is itself among the listed phases, one from the Materials Project, and the Materials Project or the COD lists a sample in its space group.", "In its magnetic order, a distortion shifts atoms by up to 0.01 Å, which is averaged out in the structure that is given."]}, "run_times": {"relaxation_and_ground_state": ["The learned potential PET-OMat, first guess at the structure, which DFT may not use (36 atoms): 10 s on 4 vCPUs (Intel Xeon).", "r²SCAN single point (36 atoms, 18 k-points, spin-polarised): 4.2 min on 4 vCPUs (AMD EPYC).", "r²SCAN single point, 20 runs (36 atoms, 72 k-points, spin-polarised, light settings): 2.8 to 28 min each on 16 vCPUs (AMD EPYC), summing to 3.9 h.", "r²SCAN single point, 30 runs (36 atoms, 72 k-points, spin-polarised, light settings): 7.2 to 27 min each on 32 vCPUs, summing to 6.1 h.", "r²SCAN relaxation, 2 runs (spin-polarised): 2.2 min (36 atoms, 64 k-points, 6 steps) and 3.0 min (72 atoms, 32 k-points, 5 steps) on 16 vCPUs (AMD EPYC).", "r²SCAN single point, 16 runs: from 23 s (36 atoms, 72 k-points, light settings) to 4.2 min (72 atoms, 90 k-points, spin-polarised) on 16 vCPUs (AMD EPYC), summing to 28 min.", "r²SCAN single point, with its SCF unconverged, 16 runs (36 atoms, 72 k-points, spin-polarised, light settings): 18 to 34 min each on 16 vCPUs (AMD EPYC), summing to 6.4 h.", "r²SCAN single point with band energies (72 atoms, 90 k-points, bands at 85 k-points, spin-polarised): 8.6 min on 16 vCPUs (AMD EPYC).", "Together these used 371 vCPU-hours."]}}